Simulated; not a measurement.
{"material": "Sn(100) on MgO(001) (rock salt structure)", "family": "metal films on oxides and halides", "design": {"metal": "Sn(100)", "substrate": "MgO(001)"}, "interface": "Sn(100) on MgO(001) (rock salt structure)", "metal_structure": "β-tin", "model": "A clean film on a clean face, at 0 K. It is strained to a common cell with at least six of its atoms to a layer, and never to a smaller one or a multiple of that, even where the two lattices match, so it usually meets the face at many different sites. The work of adhesion is the work to part them, or twice the metal's surface energy if that is less. The contact angle follows from it by the Young–Dupré equation.", "method": "r²SCAN+rVV10 with PAW, in the DFT code. The learned potential PET-MAD searched for the face's reconstruction and the film's placing, and DFT relaxed the lowest that it found, with the ceramic's lower half held and the film's outer layers rigid. There is no dipole correction. Each material's crystal, the ceramic's surface energy and the metal's were calculated once beforehand, and aren't among this design's timed runs. The crystals are from the DFT code, and a surface energy whose method isn't given above is from the DFT code.", "check_against_measurements": {"summary": "The work of adhesion was compared with published wetting, mostly read at second hand (Harding 1970, Ogino 1973, Li 1992, Gladkikh 2015, and others). Nearly all is of liquid drops, whose works were divided by 0.78, the median ratio of the liquids' measured tensions to the calculated surface energies. On 46 pairs, changes were 0.73 J/m² off, against 0.84 for predicting none, but changes of substrate alone were no better than predicting none, and Fe, Co and Ni on silica came out about 1 J/m² too low. So the least change is supported only for a change of metal. A single contact angle, fitted to all pairs, does better, at 0.60. Pairs that reacted in the laboratory were left out, though some are allowed here, such as Ti on MgO. The angle was not scored, and the height and the barrier are unchecked. Three pairs that were found later, on Y₂O₃ and BaTiO₃, were missed by 0.4 to 0.6 J/m², and leave those figures nearly as they are. Only 16 of the listed crystals were compared, so the rest are unchecked, as are films of Sb, Bi and compounds.", "properties": {"work of adhesion": {"bar": "missed, with an error in a change of 0.73 J/m² where at most 0.45 was allowed, and 73% of signs right where 80% were needed", "least_change_taken_as_resolved": "0.8 J/m²"}}, "failed": {"a work of adhesion's change between two substrates": "an error in a change of 0.68 J/m², against a bar of 0.45 and 0.60 for predicting no change"}}, "work_of_adhesion_J_per_m2": 0.45, "work_to_part_J_per_m2": 0.45, "work_to_part_before_sides_relax_J_per_m2": 0.56, "work_to_part_by_PET_MAD_J_per_m2": 0.15, "given_back_as_sides_relax_J_per_m2": {"film": 0.05, "ceramic": 0.06}, "contact_angle_degrees": 104, "metal_surface_energy_J_per_m2": 0.59, "ceramic_surface_energy_mean_of_both_faces_J_per_m2": 1.26, "first_layer_above_highest_ceramic_atom_angstrom": 3.1, "first_layer_to_nearest_ceramic_atom": {"Sn–O": {"least_angstrom": 2.26, "mean_angstrom": 3.49, "film_atoms": 10, "film_atoms_near_the_least": 1, "near_means_within_angstrom": 0.35}, "Sn–Mg": {"least_angstrom": 3.22, "mean_angstrom": 3.5, "film_atoms": 10, "film_atoms_near_the_least": 7, "near_means_within_angstrom": 0.35}}, "in_the_top_angstrom_of_a_cell_of_the_bare_face": "1 O and 1 Mg", "area_angstrom2": 88.0, "film_principal_strains": [0.0112, -0.0598], "angle_as_laid_between_film_shortest_in_plane_bond_and_face_shortest_repeat_degrees": 22.8, "k_mesh": [4, 2, 1], "electron_barrier_with_HSE06_edges_eV": 3.46, "ceramic_HSE06_gap_on_its_mesh_eV": 6.61, "barrier_range_over_the_middle_atoms_eV": 0.42, "barrier_definition": "The bulk's HSE06 conduction edge, lined up on the electrostatic potential at the slab's middle atoms, less the slab's r²SCAN+rVV10 Fermi level. The range is the span of those atoms' line-ups. That span is between single sites of a thin, relaxed slab, and isn't the mean's error. In 173 test designs the innermost atoms alone moved the mean by at most about 0.25 eV.", "structure_relaxed_by_PET_MAD": {"cell_angstrom": [[2.966, 5.933, 0.0], [-11.866, 5.933, 0.0], [0.0, 0.0, 29.762]], "elements": ["O", "O", "O", "O", "O", "O", "O", "O", "O", "O", "Mg", "Mg", "Mg", "Mg", "Mg", "Mg", "Mg", "Mg", "Mg", "Mg", "O", "O", "O", "O", "O", "O", "O", "O", "O", "O", "Mg", "Mg", "Mg", "Mg", "Mg", "Mg", "Mg", "Mg", "Mg", "Mg", "O", "O", "O", "O", "O", "O", "O", "O", "O", "O", "Mg", "Mg", "Mg", "Mg", "Mg", "Mg", "Mg", "Mg", "Mg", "Mg", "O", "O", "O", "O", "O", "O", "O", "O", "O", "O", "Mg", "Mg", "Mg", "Mg", "Mg", "Mg", "Mg", "Mg", "Mg", "Mg", "Sn", "Sn", "Sn", "Sn", "Sn", "Sn", "Sn", "Sn", "Sn", "Sn", "Sn", "Sn", "Sn", "Sn", "Sn", "Sn", "Sn", "Sn", "Sn", "Sn", "Sn", "Sn", "Sn", "Sn", "Sn", "Sn", "Sn", "Sn", "Sn", "Sn", "Sn", "Sn", "Sn", "Sn", "Sn", "Sn", "Sn", "Sn", "Sn", "Sn"], "positions_angstrom": [[-7.416, 7.416, 5.5], [-7.416, 10.383, 5.5], [-4.45, 4.45, 5.5], [-4.45, 7.416, 5.5], [-7.416, 4.45, 5.5], [-1.483, 4.45, 5.5], [-1.483, 7.416, 5.5], [-10.383, 7.416, 5.5], [1.483, 4.45, 5.5], [-1.483, 1.483, 5.5], [-8.899, 5.933, 5.54], [-8.899, 8.899, 5.54], [-2.966, 8.899, 5.54], [-5.933, 5.933, 5.54], [-5.933, 8.899, 5.54], [-2.966, 2.966, 5.54], [-2.966, 5.933, 5.54], [2.966, 5.933, 5.54], [0.0, 2.966, 5.54], [0.0, 5.933, 5.54], [-8.899, 5.933, 7.622], [-8.899, 8.899, 7.622], [-5.933, 2.966, 7.622], [-5.933, 5.933, 7.622], [-5.933, 8.899, 7.622], [-2.966, 2.966, 7.622], [-2.966, 5.933, 7.622], [0.0, 0.0, 7.622], [-0.0, 2.966, 7.622], [-0.0, 5.933, 7.622], [-7.416, 7.416, 7.622], [-7.416, 10.383, 7.622], [-4.45, 4.45, 7.622], [-4.45, 7.416, 7.622], [-7.416, 4.45, 7.622], [-1.483, 4.45, 7.622], [-1.483, 7.416, 7.622], [-10.383, 7.416, 7.622], [1.483, 4.45, 7.622], [-1.483, 1.483, 7.622], [-7.415, 7.417, 9.722], [-7.413, 10.383, 9.721], [-4.449, 4.45, 9.718], [-4.45, 7.418, 9.719], [-7.417, 4.45, 9.72], [-1.481, 4.45, 9.72], [-1.482, 7.416, 9.719], [-10.381, 7.416, 9.719], [1.484, 4.451, 9.719], [-1.482, 1.483, 9.719], [-8.899, 5.933, 9.733], [-8.899, 8.901, 9.734], [-5.933, 2.968, 9.733], [-5.933, 5.933, 9.733], [-5.932, 8.901, 9.732], [-2.967, 2.967, 9.732], [-2.966, 5.934, 9.731], [0.002, -0.0, 9.734], [0.002, 2.966, 9.732], [0.002, 5.933, 9.731], [-8.897, 5.935, 11.835], [-8.898, 8.902, 11.826], [-5.93, 2.967, 11.828], [-5.93, 5.932, 11.824], [-5.93, 8.899, 11.838], [-2.964, 2.968, 11.828], [-2.965, 5.934, 11.822], [0.003, 0.002, 11.83], [0.003, 2.967, 11.825], [0.002, 5.935, 11.832], [-7.415, 7.417, 11.836], [-7.415, 10.383, 11.846], [-4.447, 4.45, 11.836], [-4.447, 7.413, 11.835], [-7.411, 4.45, 11.844], [-1.483, 4.451, 11.833], [-1.482, 7.416, 11.837], [-10.38, 7.418, 11.838], [1.484, 4.449, 11.84], [-1.48, 1.485, 11.836], [-9.169, 17.338, 15.32], [-10.955, 19.705, 15.493], [-15.698, 16.164, 15.484], [-17.5, 18.527, 15.389], [-7.414, 14.957, 15.425], [-9.817, 13.239, 15.541], [-11.607, 15.614, 15.399], [-13.371, 17.994, 15.456], [-15.14, 20.363, 15.28], [-16.936, 22.716, 15.434], [-8.774, 11.843, 18.314], [-10.563, 14.232, 18.319], [-12.333, 16.599, 18.256], [-14.122, 18.977, 18.283], [-15.892, 21.338, 18.167], [-8.445, 16.347, 18.208], [-10.212, 18.713, 18.285], [-14.963, 15.162, 18.319], [-16.75, 17.532, 18.252], [-18.522, 19.907, 18.283], [-8.985, 17.078, 21.328], [-10.765, 19.451, 21.328], [-15.511, 15.892, 21.328], [-17.291, 18.265, 21.328], [-7.205, 14.705, 21.328], [-10.024, 13.518, 21.328], [-11.803, 15.892, 21.328], [-13.583, 18.265, 21.328], [-15.363, 20.638, 21.328], [-17.143, 23.011, 21.328], [-8.688, 11.738, 24.262], [-10.468, 14.112, 24.262], [-12.248, 16.485, 24.262], [-14.028, 18.858, 24.262], [-15.808, 21.231, 24.262], [-8.54, 16.485, 24.262], [-10.32, 18.858, 24.262], [-15.066, 15.298, 24.262], [-16.846, 17.672, 24.262], [-18.626, 20.045, 24.262]]}, "structure_relaxed_by_DFT": {"cell_angstrom": [[2.966, 5.933, 0.0], [-11.866, 5.933, 0.0], [0.0, 0.0, 29.762]], "elements": ["O", "O", "O", "O", "O", "O", "O", "O", "O", "O", "Mg", "Mg", "Mg", "Mg", "Mg", "Mg", "Mg", "Mg", "Mg", "Mg", "O", "O", "O", "O", "O", "O", "O", "O", "O", "O", "Mg", "Mg", "Mg", "Mg", "Mg", "Mg", "Mg", "Mg", "Mg", "Mg", "O", "O", "O", "O", "O", "O", "O", "O", "O", "O", "Mg", "Mg", "Mg", "Mg", "Mg", "Mg", "Mg", "Mg", "Mg", "Mg", "O", "O", "O", "O", "O", "O", "O", "O", "O", "O", "Mg", "Mg", "Mg", "Mg", "Mg", "Mg", "Mg", "Mg", "Mg", "Mg", "Sn", "Sn", "Sn", "Sn", "Sn", "Sn", "Sn", "Sn", "Sn", "Sn", "Sn", "Sn", "Sn", "Sn", "Sn", "Sn", "Sn", "Sn", "Sn", "Sn", "Sn", "Sn", "Sn", "Sn", "Sn", "Sn", "Sn", "Sn", "Sn", "Sn", "Sn", "Sn", "Sn", "Sn", "Sn", "Sn", "Sn", "Sn", "Sn", "Sn"], "positions_angstrom": [[-7.416, 7.416, 5.5], [-7.416, 10.383, 5.5], [-4.45, 4.45, 5.5], [-4.45, 7.416, 5.5], [-7.416, 4.45, 5.5], [-1.483, 4.45, 5.5], [-1.483, 7.416, 5.5], [-10.383, 7.416, 5.5], [1.483, 4.45, 5.5], [-1.483, 1.483, 5.5], [-8.899, 5.933, 5.54], [-8.899, 8.899, 5.54], [-2.966, 8.899, 5.54], [-5.933, 5.933, 5.54], [-5.933, 8.899, 5.54], [-2.966, 2.966, 5.54], [-2.966, 5.933, 5.54], [2.966, 5.933, 5.54], [0.0, 2.966, 5.54], [0.0, 5.933, 5.54], [-8.899, 5.933, 7.622], [-8.899, 8.899, 7.622], [-5.933, 2.966, 7.622], [-5.933, 5.933, 7.622], [-5.933, 8.899, 7.622], [-2.966, 2.966, 7.622], [-2.966, 5.933, 7.622], [0.0, 0.0, 7.622], [0.0, 2.966, 7.622], [0.0, 5.933, 7.622], [-7.416, 7.416, 7.622], [-7.416, 10.383, 7.622], [-4.45, 4.45, 7.622], [-4.45, 7.416, 7.622], [-7.416, 4.45, 7.622], [-1.483, 4.45, 7.622], [-1.483, 7.416, 7.622], [-10.383, 7.416, 7.622], [1.483, 4.45, 7.622], [-1.483, 1.483, 7.622], [-7.417, 7.417, 9.717], [-7.421, 10.382, 9.72], [-4.452, 4.446, 9.714], [-4.451, 7.419, 9.717], [-7.422, 4.451, 9.717], [-1.472, 4.458, 9.728], [-1.475, 7.402, 9.73], [-10.388, 7.419, 9.718], [1.469, 4.464, 9.735], [-1.498, 1.472, 9.734], [-8.9, 5.931, 9.725], [-8.892, 8.893, 9.723], [-5.946, 2.975, 9.72], [-5.938, 5.936, 9.723], [-5.936, 8.9, 9.722], [-2.978, 2.965, 9.719], [-2.978, 5.936, 9.721], [0.005, -0.003, 9.727], [0.006, 2.966, 9.723], [-0.003, 5.933, 9.694], [-8.904, 5.932, 11.828], [-8.895, 8.889, 11.822], [-5.949, 2.981, 11.82], [-5.938, 5.936, 11.824], [-5.936, 8.9, 11.835], [-2.979, 2.952, 11.804], [-2.967, 5.933, 11.804], [-0.011, 0.0, 11.827], [0.001, 2.98, 11.815], [-0.01, 5.929, 12.003], [-7.421, 7.409, 11.821], [-7.412, 10.382, 11.828], [-4.467, 4.464, 11.818], [-4.461, 7.416, 11.822], [-7.42, 4.46, 11.822], [-1.541, 4.41, 11.801], [-1.542, 7.464, 11.811], [-10.373, 7.406, 11.822], [1.528, 4.404, 11.821], [-1.444, 1.518, 11.818], [-9.027, 17.792, 14.263], [-10.725, 20.025, 15.112], [-15.544, 16.54, 15.4], [-17.399, 19.034, 15.379], [-7.391, 15.541, 15.229], [-9.754, 13.721, 15.173], [-11.508, 16.122, 15.103], [-13.298, 18.485, 15.226], [-15.064, 20.857, 14.895], [-16.835, 23.238, 15.212], [-8.291, 11.772, 18.131], [-10.099, 14.123, 18.051], [-11.819, 16.552, 18.016], [-13.636, 18.921, 18.101], [-15.418, 21.267, 17.872], [-8.074, 16.397, 17.97], [-9.815, 18.775, 17.71], [-14.534, 15.209, 18.114], [-16.35, 17.562, 18.131], [-18.138, 19.94, 18.168], [-8.655, 17.197, 21.06], [-10.435, 19.57, 21.06], [-15.182, 16.01, 21.06], [-16.962, 18.383, 21.06], [-6.876, 14.824, 21.06], [-9.694, 13.637, 21.06], [-11.474, 16.01, 21.06], [-13.253, 18.383, 21.06], [-15.033, 20.756, 21.06], [-16.813, 23.13, 21.06], [-8.359, 11.857, 23.994], [-10.139, 14.23, 23.994], [-11.918, 16.603, 23.994], [-13.698, 18.977, 23.994], [-15.478, 21.35, 23.994], [-8.21, 16.604, 23.994], [-9.99, 18.977, 23.994], [-14.737, 15.417, 23.994], [-16.516, 17.79, 23.994], [-18.296, 20.163, 23.994]]}, "run_times": ["search of a film's placings with PET-MAD (120 atoms): 60 s on 16 vCPUs (AMD EPYC).", "r²SCAN+rVV10 relaxation of a slab, 5 runs (40 to 120 atoms): 44 to 1,098 s each on 16 vCPUs (AMD EPYC, Intel Xeon).", "r²SCAN+rVV10 relaxation of a joined cell (120 atoms): 198 s on 16 vCPUs (Intel Xeon).", "r²SCAN+rVV10 relaxation of a bare slab, 2 runs (80 atoms): 80 to 167 s each on 16 vCPUs (AMD EPYC).", "r²SCAN+rVV10 relaxation of a bare film in the DFT code, 2 runs (40 atoms): 71 to 227 s each on 16 vCPUs (AMD EPYC).", "r²SCAN+rVV10 single point of a crystal (2 atoms): 12 s on 16 vCPUs (Intel Xeon).", "HSE06 single point of a crystal (2 atoms): 19 s on 16 vCPUs (Intel Xeon).", "r²SCAN+rVV10 single point of a joined cell (120 atoms): 141 s on 16 vCPUs (Intel Xeon)."]}